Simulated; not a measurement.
{"formula": "Y3Ni2Ge3", "space_group": "Cmcm", "property": "Bader charges", "method": {"name": "r²SCAN, with Bader's analysis of the density", "program": "our DFT code", "known_error": "In our tests on over 100 crystals, our DFT code's and VASP's mean charges of an element differed by 0.01 e in the median, and by about 0.3 e at most, in perchlorates, where our DFT code's match a calculation with all the electrons."}, "notes": ["Sites are numbered by element in the order of the structure's list, and are given only where an element's atoms differ by 0.05 e or more.", "A Bader charge is not an oxidation state: in a salt it's usually smaller, and in an alloy it also counts how the atoms share the space.", "Our own script averages the atoms' charges, and gives any maximum of the density on a bond between two like atoms of a non-metal or metalloid to those atoms.", "Electrons between the atoms, as in an electride, count as an atom's unless the density has a maximum there."], "values": {"mean_charges_e": {"Y": 1.64, "Ni": -0.74, "Ge": -1.15}, "charges_of_unlike_sites_e": {"Ge1": -1.66, "Ge2": -0.9}, "mean_basin_volumes_Å3": {"Y": 15.7, "Ni": 17.2, "Ge": 23.5}}, "structure": {"cell": {"a": 4.186, "b": 10.305, "c": 14.079}, "sites": [["Y", "4c", 0, 0.132, 0.25], ["Y", "8f", 0, 0.4101, 0.1082], ["Ni", "8f", 0, 0.2997, 0.5995], ["Ge", "4c", 0, 0.8328, 0.25], ["Ge", "8f", 0, 0.1238, 0.0385]], "relaxed_in": "r²SCAN", "starting_structure": "a calculated one from the Materials Cloud three-dimensional crystals database, as copied in the data set Massive Atomic Diversity"}, "ground_state": {"method": "r²SCAN", "program": "our DFT code", "energy_above_hull_meV_per_atom": 0, "magnetic_order": "none"}, "run_times": {"this_property": ["Our DFT code, r²SCAN single point with Bader charges (16 atoms, 288 k-points): 18 s on 16 vCPUs (AMD EPYC)."]}}